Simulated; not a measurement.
{"material": "amorphous SiO₂/largely crystalline HfO₂ with an oxide layer of Tm, at 10.9×10¹⁴ cations/cm²", "family": "thinner and thicker dipole layers between amorphous silica and largely crystalline hafnia", "design": {"dopant": "Tm", "codopant": null, "share": 50, "cations": 12}, "added_cations_1e14_per_cm2": {"Tm": 10.88}, "method": "Learned potentials made this structure. NEP89 quenched the two films, and PET-MAD relaxed them, and then, with every mass set to 25 u, melted the middle of the stack at 5000 K, held it at 3200 K for 4.5 ps, cooled it to 1400 K in 9 ps and then to 100 K, and relaxed it. r²SCAN in our DFT code at 500 eV (PAW, Γ point, dipole correction) then relaxed it for up to 12 steps, towards 0.12 eV/Å. Atoms tagged 0 stayed where the potentials put them, and those tagged 2 moved as one body. The undoped stacks' and crystalline oxides' values were calculated beforehand in our DFT code, with the same PAW files. A threshold shift is the vacuum step of a blank, which is the same stack with a layer of HfO₂, less this stack's. The learned potential is poor for open 4f shells, so it melted Lu in place of Tm, and only the DFT relaxation tells the two apart. There Tm is trivalent, with its 4f electrons held in the core, so their levels are left out of the gap. The blank's layer has as many cations as this one. What HSE06 adds to the blank is taken from a blank with eight. No cell was tested for whether bonds still join the silica to the hafnia.", "check_against_measurements": "At this dose the method failed its check. With La, Al and Y, mean shifts from the blank were 0.37 V off, where predicting no shift gives 0.29, though the three came out in the measured order. From the stack with no layer, which wasn't the check's zero, they were 0.20 V off. The measured values were interpolated or scaled from other doses, and the other elements and quantities are unchecked at this one. No measured shift was compared for Tm.", "limits": "There is no silicon channel, gate metal or fixed charge, and the layer was put at the interface by hand. The potentials have no explicit long-range electrostatics. PET-MAD's energies favour large dipoles more than r²SCAN's do, so it probably exaggerates differences between layers. The slab's free faces can set its gap. The melt's height is fixed by an assumed volume for each oxide, which the added thickness mostly repeats.", "note": "This is one small glass. Its step scatters from glass to glass by 0.6 to 1.2 V, depending on the layer, so only the mean of many is a prediction. A state's shares are as our DFT code divides it among the atoms, and another division would give other shares.", "caution": "Some of these results are doubtful; see the notes after them.", "zero_of_the_shifts": "The blank only adds HfO₂ to HfO₂, which should shift nothing, yet its vacuum step lies 0.41 ± 0.05 V from that of the stack with no layer, for an unknown cause. So the zero of these shifts is unsure by about that much, and those from the blank were mostly more negative than the measured ones. This layer's mean shift is negative from the blank and positive from the stack with no layer, so the calculation doesn't show which way it moves a threshold.", "threshold_shift_of_all_cells_V": {"mean": -0.392, "standard_error": 0.08, "cells": 128, "mean_from_the_stack_with_no_layer": 0.018}, "r2SCAN": {"vacuum_step_hafnia_less_silica_eV": -0.627, "slab_gap_eV": 4.4, "highest_filled_state_shares": {"Si": 0.01, "O": 0.94, "Hf": 0.01, "Tm": 0.04}, "lowest_empty_state_shares": {"Si": 0.09, "O": 0.57, "Hf": 0.23, "Tm": 0.1}, "threshold_shift_V": -0.997, "largest_force_left_eV_per_angstrom": 0.345, "dopants": {"Tm": {"effective_coordination_number": 5.65, "oxygen_bond_angstrom": 2.228, "share_of_its_oxygens_on_Si": 0.52, "share_of_its_oxygens_on_Hf": 0.48}}, "Si_O_Si_bridges": 37, "oxygens_on_one_Si": 22, "O_O_bonds": 0}, "structure_from_the_learned_potentials": {"cell_angstrom": [10.5, 10.5, 30.0], "elements": "Si Si O O O O Si Si O Si Si Si O O Si O O O O O Si Si Si O Si Si O O Si Si O Si O O O O O Si Si O O O O O O O O O O O Si O Si O O O Si O O O Si O O O O O O O O Si Si O O O O O Hf Hf Hf O O O Hf O O O O O Hf O Hf O Hf O O O O Hf O O Hf O Hf Hf Hf O O Hf Hf O Hf O O O O O Hf O O O O O Hf Hf Hf O Hf O Hf O O O O O O Hf O O O O O Hf O Hf O O O Tm O O O O Tm O O O Tm Tm Tm O Tm Tm O O O O Tm O O Tm O Tm Tm Tm", "tags": "111011101000100000101010100111110001000011100110010010100101111001100101112111111212122221212121122212221112112222121112212121122211112222221121111111111111111111111111111111", "positions_angstrom": [[5.965, 6.767, 13.854], [8.398, 0.805, 9.133], [1.735, 5.736, 9.488], [2.651, 1.291, 7.119], [3.614, 9.373, 20.718], [9.432, 8.376, 12.02], [7.552, 2.474, 15.606], [8.625, 1.405, 6.009], [8.261, 1.005, 15.986], [2.862, 2.906, 7.049], [1.826, 6.92, 8.402], [10.411, 3.842, 5.96], [3.402, 10.029, 13.529], [6.499, 3.457, 7.283], [7.624, 4.631, 7.327], [4.256, 3.054, 6.128], [7.015, 5.874, 6.503], [8.949, 10.359, 5.587], [3.674, 1.521, 15.004], [7.37, 8.236, 5.461], [8.545, 9.347, 11.075], [3.783, 0.12, 7.156], [2.632, 4.404, 9.853], [3.461, 9.398, 6.125], [4.523, 0.71, 13.88], [7.291, 8.768, 8.667], [8.755, 1.414, 7.652], [9.686, 6.274, 13.624], [2.086, 10.13, 12.443], [7.505, 5.184, 10.467], [8.927, 5.732, 11.016], [2.029, 5.768, 16.075], [2.096, 7.242, 5.256], [6.136, 8.044, 7.777], [7.091, 1.838, 5.523], [0.808, 4.252, 19.259], [9.135, 4.276, 6.872], [0.604, 6.722, 5.743], [6.324, 7.329, 6.314], [3.176, 3.6, 8.508], [1.228, 5.944, 17.497], [1.743, 7.004, 15.124], [8.429, 2.006, 10.215], [7.843, 4.937, 8.89], [9.776, 2.42, 5.378], [7.672, 8.284, 10.147], [1.728, 8.318, 9.212], [1.421, 3.504, 6.542], [3.222, 7.095, 7.579], [1.511, 3.625, 10.725], [3.409, 7.758, 6.101], [8.639, 8.682, 7.708], [4.72, 6.453, 11.063], [4.869, 7.239, 5.592], [2.707, 9.985, 10.956], [10.0, 7.893, 5.478], [8.78, 8.806, 6.06], [1.301, 1.043, 12.535], [7.026, 10.352, 8.915], [6.171, 6.14, 10.448], [8.859, 7.655, 13.366], [6.222, 5.296, 14.419], [4.069, 7.773, 10.311], [5.224, 0.85, 6.932], [3.758, 9.966, 8.617], [4.8, 6.788, 12.667], [1.271, 8.918, 13.06], [0.204, 5.249, 5.123], [0.657, 6.54, 7.361], [3.121, 8.999, 9.771], [5.748, 2.313, 6.411], [9.435, 10.247, 9.952], [3.444, 4.428, 19.048], [8.562, 9.36, 17.413], [7.848, 2.474, 24.872], [6.19, 2.532, 16.537], [7.274, 9.564, 15.662], [4.661, 4.24, 20.775], [4.848, 7.702, 20.73], [8.709, 8.65, 14.625], [8.647, 4.062, 18.954], [2.598, 5.979, 24.866], [10.195, 7.808, 20.784], [10.289, 2.477, 24.815], [6.154, 2.424, 21.256], [7.85, 5.973, 24.867], [2.591, 9.478, 24.869], [10.243, 7.73, 22.858], [8.994, 7.726, 24.444], [3.197, 9.352, 17.014], [6.407, 9.474, 23.344], [0.865, 2.307, 21.055], [8.995, 0.723, 24.447], [8.873, 9.26, 20.352], [7.52, 4.221, 23.055], [7.124, 4.021, 11.568], [0.804, 9.571, 21.288], [3.741, 0.725, 24.445], [4.993, 0.724, 22.86], [7.522, 0.722, 23.059], [9.943, 0.459, 17.291], [4.994, 7.723, 22.858], [3.741, 7.727, 24.442], [3.744, 4.226, 24.446], [10.128, 0.696, 20.707], [6.317, 7.831, 19.253], [0.269, 2.346, 17.27], [1.158, 5.979, 23.339], [7.279, 9.636, 19.092], [3.594, 6.029, 20.997], [6.408, 5.973, 23.344], [7.521, 7.725, 23.057], [4.993, 4.224, 22.862], [10.245, 0.725, 22.859], [0.916, 5.947, 21.203], [10.29, 5.978, 24.812], [2.121, 5.982, 19.468], [6.022, 9.523, 17.286], [8.853, 2.523, 21.06], [2.271, 7.729, 23.05], [2.272, 0.728, 23.053], [6.148, 9.572, 21.138], [6.406, 2.471, 23.345], [7.429, 2.486, 19.656], [1.155, 9.478, 23.339], [6.121, 0.88, 19.157], [4.736, 0.706, 20.732], [10.285, 9.478, 24.814], [1.158, 2.477, 23.341], [2.596, 2.478, 24.87], [6.126, 5.909, 21.146], [5.745, 0.144, 14.836], [0.787, 0.236, 18.921], [8.723, 0.973, 19.033], [5.032, 9.474, 24.812], [8.994, 4.222, 24.442], [5.038, 2.474, 24.818], [5.04, 5.978, 24.818], [7.843, 9.474, 24.877], [2.272, 4.227, 23.055], [9.023, 6.156, 20.421], [9.967, 4.271, 20.718], [10.244, 4.223, 22.856], [2.478, 9.355, 18.974], [1.356, 4.338, 15.571], [5.995, 3.947, 19.22], [3.81, 5.09, 10.762], [2.227, 2.489, 19.187], [0.81, 0.149, 15.883], [5.847, 7.9, 15.054], [9.948, 3.668, 12.589], [7.344, 7.113, 13.018], [4.919, 7.54, 17.102], [6.169, 5.893, 17.424], [3.634, 5.749, 16.394], [7.367, 2.525, 13.981], [1.96, 9.02, 15.047], [7.208, 5.811, 19.26], [1.782, 2.238, 15.654], [8.55, 3.761, 15.835], [4.61, 0.807, 16.983], [6.917, 1.865, 11.996], [1.06, 7.838, 19.323], [3.64, 2.473, 20.848], [7.727, 10.394, 11.96], [3.519, 0.652, 18.993], [8.075, 4.599, 13.563], [3.208, 2.538, 17.219], [4.971, 1.427, 12.548], [10.156, 4.314, 17.252], [3.616, 7.499, 18.93], [4.884, 4.209, 17.237], [0.059, 2.183, 11.32], [0.199, 5.47, 11.89]]}, "structure_after_r2SCAN": {"cell_angstrom": [10.5, 10.5, 30.0], "elements": "Si Si O O O O Si Si O Si Si Si O O Si O O O O O Si Si Si O Si Si O O Si Si O Si O O O O O Si Si O O O O O O O O O O O Si O Si O O O Si O O O Si O O O O O O O O Si Si O O O O O Hf Hf Hf O O O Hf O O O O O Hf O Hf O Hf O O O O Hf O O Hf O Hf Hf Hf O O Hf Hf O Hf O O O O O Hf O O O O O Hf Hf Hf O Hf O Hf O O O O O O Hf O O O O O Hf O Hf O O O Tm O O O O Tm O O O Tm Tm Tm O Tm Tm O O O O Tm O O Tm O Tm Tm Tm", "tags": "111011101000100000101010100111110001000011100110010010100101111001100101112111111212122221212121122212221112112222121112212121122211112222221121111111111111111111111111111111", "positions_angstrom": [[5.776, 6.569, 13.728], [8.463, 0.713, 9.105], [1.736, 5.731, 9.46], [2.651, 1.291, 7.119], [3.399, 9.416, 20.144], [9.334, 8.056, 11.951], [7.343, 2.338, 15.182], [8.625, 1.405, 6.009], [8.108, 0.914, 15.48], [2.862, 2.906, 7.049], [1.826, 6.92, 8.402], [10.411, 3.842, 5.96], [3.242, 9.818, 13.334], [6.499, 3.457, 7.283], [7.624, 4.631, 7.327], [4.256, 3.054, 6.128], [7.015, 5.874, 6.503], [8.949, 10.359, 5.587], [3.65, 1.549, 14.411], [7.37, 8.236, 5.461], [8.595, 9.206, 11.066], [3.783, 0.12, 7.156], [2.597, 4.4, 9.841], [3.461, 9.398, 6.125], [4.415, 0.517, 13.446], [7.291, 8.768, 8.667], [8.755, 1.414, 7.652], [9.436, 6.045, 13.787], [1.951, 10.204, 12.325], [7.448, 5.122, 10.441], [8.846, 5.466, 11.218], [1.872, 5.68, 15.223], [2.096, 7.242, 5.256], [6.136, 8.044, 7.777], [7.091, 1.838, 5.523], [0.589, 4.354, 18.518], [9.135, 4.276, 6.872], [0.604, 6.722, 5.743], [6.324, 7.329, 6.314], [3.176, 3.6, 8.508], [1.026, 6.066, 16.587], [1.542, 6.631, 13.941], [8.509, 1.917, 10.173], [7.843, 4.937, 8.89], [9.776, 2.42, 5.378], [7.654, 8.232, 10.12], [1.68, 8.338, 9.154], [1.421, 3.504, 6.542], [3.222, 7.095, 7.579], [1.496, 3.624, 10.738], [3.409, 7.758, 6.101], [8.639, 8.682, 7.708], [4.67, 6.451, 10.96], [4.869, 7.239, 5.592], [2.491, 10.093, 10.811], [10.0, 7.893, 5.478], [8.78, 8.806, 6.06], [1.405, 1.216, 12.625], [7.026, 10.352, 8.915], [6.146, 6.145, 10.396], [8.68, 7.394, 13.288], [5.906, 5.065, 14.282], [3.999, 7.81, 10.29], [5.224, 0.85, 6.932], [3.758, 9.966, 8.617], [4.652, 6.724, 12.559], [0.921, 9.133, 12.818], [0.204, 5.249, 5.123], [0.657, 6.54, 7.361], [3.049, 9.03, 9.741], [5.748, 2.313, 6.411], [9.463, 10.122, 9.923], [3.232, 4.509, 18.328], [8.38, 9.33, 16.988], [7.602, 2.511, 24.224], [6.036, 2.433, 16.147], [7.128, 9.483, 15.284], [4.422, 4.265, 20.101], [4.584, 7.698, 20.136], [8.613, 8.484, 14.436], [8.464, 4.089, 18.307], [2.352, 6.016, 24.217], [9.965, 7.832, 20.137], [10.043, 2.514, 24.166], [5.9, 2.483, 20.615], [7.604, 6.01, 24.219], [2.345, 9.515, 24.221], [9.997, 7.767, 22.21], [8.748, 7.763, 23.796], [2.954, 9.271, 16.477], [6.161, 9.511, 22.696], [0.604, 2.412, 20.378], [8.749, 0.76, 23.798], [8.663, 9.333, 19.841], [7.274, 4.258, 22.407], [6.909, 3.857, 11.322], [0.634, 9.592, 20.619], [3.495, 0.762, 23.797], [4.747, 0.761, 22.212], [7.276, 0.759, 22.41], [9.773, 0.447, 16.751], [4.748, 7.76, 22.21], [3.495, 7.764, 23.794], [3.498, 4.263, 23.798], [9.889, 0.75, 20.091], [6.056, 7.85, 18.692], [0.127, 2.325, 16.603], [0.912, 6.016, 22.69], [7.036, 9.677, 18.619], [3.329, 6.026, 20.364], [6.162, 6.01, 22.695], [7.275, 7.762, 22.408], [4.747, 4.261, 22.213], [9.999, 0.762, 22.211], [0.704, 5.976, 20.538], [10.044, 6.015, 24.164], [1.9, 6.018, 18.79], [5.819, 9.56, 16.836], [8.593, 2.59, 20.441], [2.025, 7.766, 22.402], [2.027, 0.765, 22.405], [5.928, 9.627, 20.525], [6.161, 2.508, 22.697], [7.188, 2.534, 19.013], [0.909, 9.516, 22.691], [5.879, 0.921, 18.579], [4.48, 0.772, 20.11], [10.039, 9.516, 24.166], [0.912, 2.514, 22.693], [2.35, 2.515, 24.222], [5.873, 5.929, 20.522], [5.618, 0.037, 14.42], [0.569, 0.305, 18.368], [8.495, 1.01, 18.45], [4.786, 9.511, 24.164], [8.749, 4.26, 23.794], [4.792, 2.511, 24.17], [4.794, 6.015, 24.17], [7.597, 9.511, 24.229], [2.026, 4.264, 22.407], [8.803, 6.195, 19.81], [9.768, 4.285, 20.047], [9.998, 4.26, 22.208], [2.206, 9.392, 18.467], [1.268, 4.206, 14.842], [5.771, 3.982, 18.561], [3.81, 5.075, 10.675], [1.998, 2.541, 18.449], [0.634, -0.014, 15.41], [5.768, 7.83, 14.754], [9.925, 3.497, 12.678], [7.209, 6.768, 12.919], [4.695, 7.651, 16.685], [5.907, 5.96, 16.877], [3.434, 5.899, 15.642], [7.065, 2.398, 13.589], [1.66, 8.697, 14.706], [6.991, 5.828, 18.656], [1.618, 2.07, 14.893], [8.318, 3.633, 15.368], [4.421, 0.824, 16.45], [6.778, 1.662, 11.659], [0.773, 7.842, 18.611], [3.381, 2.528, 20.164], [7.801, 10.269, 11.946], [3.265, 0.666, 18.38], [7.861, 4.454, 13.28], [3.029, 2.551, 16.547], [4.842, 0.991, 12.004], [10.005, 4.319, 16.558], [3.336, 7.547, 18.4], [4.736, 4.282, 16.435], [0.028, 2.165, 11.299], [0.243, 5.378, 12.235]]}, "notes_on_the_results": {"known_limit": "Where our DFT code holds a lanthanide's 4f shell in the core, it uses pslibrary's PAW files with an added f projector. That projector was set by agreement with VASP, so a repeat in VASP isn't wholly independent. "}, "run_times": ["melt and quench of 2 cells with the learned potential PET-MAD, 64 runs (174 atoms): 3,238 to 5,021 s each on 4 vCPUs (AMD EPYC).", "r²SCAN relaxation in our DFT code, 128 runs (174 atoms): 156 to 1,093 s each on 16 vCPUs (AMD EPYC, Intel Xeon).", "HSE06 single point in our DFT code, 4 runs (174 atoms): 609 to 1,750 s each on 16 vCPUs (AMD EPYC, Intel Xeon)."]}